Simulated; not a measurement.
{"material": "Bi(0001) on Al-ended Ta₂AlC(0001) (211 MAX structure)", "family": "metal films on conducting carbides and nitrides", "design": {"metal": "Bi(0001)", "substrate": "Ta2AlC(0001):Al"}, "interface": "Bi(0001) on Al-ended Ta₂AlC(0001) (211 MAX structure)", "metal_structure": "α-arsenic", "model": "A clean film on a clean face, at 0 K. It is strained to a common cell with at least six of its atoms to a layer, and never to a smaller one or a multiple of that, even where the two lattices match, so it usually meets the face at many different sites. The work of adhesion is the work to part them, or twice the metal's surface energy if that is less. The contact angle follows from it by the Young–Dupré equation.", "method": "r²SCAN+rVV10 with PAW at 450 eV, in the DFT code. The learned potential PET-MAD searched for the face's reconstruction and the film's placing, and DFT relaxed the lowest that it found, with the ceramic's lower half held and the film's outer layers rigid. There is no dipole correction. Each material's crystal and surface energy, and an insulator's band edges, were calculated once beforehand, and aren't among this design's timed runs.", "check_against_measurements": {"summary": "The work of adhesion was compared with published wetting, mostly read at second hand (Samsonov 1980, Xiao 1996, Nicholas 1998, Frage 2002, and others). Nearly all is of liquid drops, whose works were divided by 0.78, the median ratio of the liquids' measured tensions to the calculated surface energies. Only six pairs on these crystals were scored, too few for a verdict. Changes between Ag, Cu, Co and Ni on TiN were 0.89 J/m² off, against 1.68 for predicting none. The one change of substrate was 2.7 J/m² off, against a single doubtful angle for Co on ZrN, so the least change is supported only for a change of metal. On TiN and TiC, Ag, Cu, Co and Sn came out 0.5 to 1.2 J/m² too high. Pairs that reacted in the laboratory or were disputed were left out, though some are allowed here, such as Co on TiC. The angle was not scored, and the height is unchecked. Those six are all on the rock salt structure. Two that were found later, Cu on Mo₂C and Ag on Ti₂SnC, were missed by 0.1 and 0.2 J/m². The second was calculated to wet fully, so its value is just twice silver's surface energy. The other structures are unchecked, as are films of Sb, Bi and compounds.", "properties": {"work of adhesion": {"bar": "missed, with an error in a change of 1.30 J/m² where at most 0.45 was allowed, on 4 independent changes where 8 were needed", "least_change_taken_as_resolved": "1.5 J/m²"}}}, "warnings": ["This face's ending names its highest atoms, or an ionic crystal's highest cation, which needn't make up its whole outer plane.", "There is no spin–orbit coupling, which weakens the bonds of metallic bismuth, and lowers the conduction edge of a compound of lead or bismuth."], "work_of_adhesion_J_per_m2": 0.62, "work_to_part_J_per_m2": 1.12, "work_to_part_before_sides_relax_J_per_m2": 1.4, "work_to_part_by_PET_MAD_J_per_m2": 0.66, "given_back_as_sides_relax_J_per_m2": {"film": 0.26, "ceramic": 0.02}, "contact_angle_degrees": 0, "metal_surface_energy_J_per_m2": 0.31, "ceramic_surface_energy_mean_of_both_faces_J_per_m2": 2.78, "first_layer_above_highest_ceramic_atom_angstrom": 2.42, "first_layer_to_nearest_ceramic_atom": {"Bi–Al": {"least_angstrom": 2.77, "mean_angstrom": 2.86, "film_atoms": 7, "film_atoms_near_the_least": 7, "near_means_within_angstrom": 0.35}, "Bi–Ta": {"least_angstrom": 4.32, "mean_angstrom": 4.85, "film_atoms": 7, "film_atoms_near_the_least": 2, "near_means_within_angstrom": 0.35}, "Bi–C": {"least_angstrom": 5.8, "mean_angstrom": 6.07, "film_atoms": 7, "film_atoms_near_the_least": 5, "near_means_within_angstrom": 0.35}}, "in_the_top_angstrom_of_a_cell_of_the_bare_face": "1 Al", "area_angstrom2": 122.3, "film_principal_strains": [0.0513, -0.0607], "angle_as_laid_between_film_shortest_in_plane_bond_and_face_shortest_repeat_degrees": 9.8, "k_mesh": [3, 2, 1], "crystals": ["Ta₂AlC is indexed in P63/mmc, with a = 3.069 Å, c = 13.909 Å, as DFT relaxed it. It started from the Materials Project's entry mp-1025441, which PET-MAD relaxed first.", "Bi is indexed in R-3m, with a = 4.521 Å, c = 12.034 Å, as DFT relaxed it. It started from the Crystallography Open Database's entry 9009658, which PET-MAD relaxed first."], "structure_relaxed_by_PET_MAD": {"cell_angstrom": [[6.137, 5.315, 0.0], [-7.672, 13.288, 0.0], [0.0, 0.0, 34.966]], "elements": ["Al", "Al", "Al", "Al", "Al", "Al", "Al", "Al", "Al", "Al", "Al", "Al", "Al", "Al", "Al", "Ta", "Ta", "Ta", "Ta", "Ta", "Ta", "Ta", "Ta", "Ta", "Ta", "Ta", "Ta", "Ta", "Ta", "Ta", "C", "C", "C", "C", "C", "C", "C", "C", "C", "C", "C", "C", "C", "C", "C", "Ta", "Ta", "Ta", "Ta", "Ta", "Ta", "Ta", "Ta", "Ta", "Ta", "Ta", "Ta", "Ta", "Ta", "Ta", "Al", "Al", "Al", "Al", "Al", "Al", "Al", "Al", "Al", "Al", "Al", "Al", "Al", "Al", "Al", "Ta", "Ta", "Ta", "Ta", "Ta", "Ta", "Ta", "Ta", "Ta", "Ta", "Ta", "Ta", "Ta", "Ta", "Ta", "C", "C", "C", "C", "C", "C", "C", "C", "C", "C", "C", "C", "C", "C", "C", "Ta", "Ta", "Ta", "Ta", "Ta", "Ta", "Ta", "Ta", "Ta", "Ta", "Ta", "Ta", "Ta", "Ta", "Ta", "Bi", "Bi", "Bi", "Bi", "Bi", "Bi", "Bi", "Bi", "Bi", "Bi", "Bi", "Bi", "Bi", "Bi", "Bi", "Bi", "Bi", "Bi", "Bi", "Bi", "Bi", "Bi", "Bi", "Bi", "Bi", "Bi", "Bi", "Bi", "Bi", "Bi", "Bi", "Bi", "Bi", "Bi", "Bi", "Bi", "Bi", "Bi", "Bi", "Bi", "Bi", "Bi"], "positions_angstrom": [[0.03, 14.168, 17.18], [-4.606, 11.502, 17.203], [-3.076, 14.123, 17.186], [1.593, 11.481, 17.155], [-3.072, 8.828, 17.193], [-1.584, 11.476, 17.16], [3.092, 8.873, 17.184], [-1.522, 6.172, 17.166], [0.02, 8.892, 17.184], [4.561, 6.192, 17.196], [-0.014, 3.569, 17.148], [1.539, 6.295, 17.159], [-1.549, 16.816, 17.228], [-6.115, 14.183, 17.184], [3.11, 3.509, 17.188], [-4.597, 9.737, 14.991], [-3.07, 12.394, 14.992], [-1.528, 15.05, 15.001], [-3.058, 7.081, 14.984], [-1.532, 9.739, 14.989], [0.005, 12.395, 14.956], [-1.526, 4.427, 14.972], [0.007, 7.092, 14.984], [1.547, 9.745, 14.978], [0.004, 1.776, 14.986], [1.544, 4.435, 14.958], [3.078, 7.091, 14.984], [-6.134, 12.398, 15.007], [-4.597, 15.056, 14.997], [4.608, 4.425, 15.012], [0.005, 15.942, 13.741], [-4.602, 13.284, 13.738], [-3.062, 15.942, 13.744], [1.543, 13.286, 13.723], [-3.066, 10.627, 13.73], [-1.536, 13.287, 13.731], [3.076, 10.63, 13.716], [-1.528, 7.972, 13.724], [0.004, 10.624, 13.721], [4.612, 7.973, 13.721], [0.008, 5.319, 13.719], [1.543, 7.973, 13.721], [6.144, 5.311, 13.745], [1.542, 2.653, 13.729], [3.084, 5.316, 13.729], [-0.0, 14.18, 12.463], [-4.606, 11.516, 12.468], [-3.07, 14.173, 12.468], [1.539, 11.515, 12.454], [-3.068, 8.86, 12.459], [-1.54, 11.515, 12.459], [3.074, 8.857, 12.454], [-1.528, 6.202, 12.455], [0.004, 8.86, 12.457], [4.61, 6.196, 12.464], [0.006, 3.541, 12.455], [1.544, 6.206, 12.456], [-1.532, 16.831, 12.475], [-6.134, 14.169, 12.468], [3.08, 3.539, 12.464], [-4.603, 9.744, 10.207], [-3.069, 12.402, 10.207], [-1.534, 15.06, 10.207], [-3.069, 7.087, 10.207], [-1.534, 9.744, 10.207], [-0.0, 12.402, 10.207], [-1.534, 4.429, 10.207], [-0.0, 7.087, 10.207], [1.534, 9.744, 10.207], [-0.0, 1.772, 10.207], [1.534, 4.429, 10.207], [3.069, 7.087, 10.207], [-6.137, 12.402, 10.207], [-4.603, 15.06, 10.207], [4.603, 4.429, 10.207], [0.002, 14.174, 7.965], [-4.601, 11.516, 7.965], [-3.067, 14.174, 7.965], [1.536, 11.516, 7.965], [-3.067, 8.859, 7.965], [-1.532, 11.516, 7.965], [3.07, 8.859, 7.965], [-1.532, 6.201, 7.965], [0.002, 8.859, 7.965], [4.605, 6.201, 7.965], [0.002, 3.544, 7.965], [1.536, 6.201, 7.965], [-1.532, 16.832, 7.965], [-6.136, 14.174, 7.965], [3.07, 3.544, 7.965], [-6.135, 10.631, 6.7], [-4.601, 13.288, 6.7], [-3.067, 15.946, 6.7], [-4.601, 7.973, 6.7], [-3.067, 10.631, 6.7], [-1.532, 13.288, 6.7], [-3.067, 5.316, 6.7], [-1.532, 7.973, 6.7], [0.002, 10.631, 6.7], [-1.532, 2.658, 6.7], [0.002, 5.316, 6.7], [1.536, 7.973, 6.7], [-7.67, 13.288, 6.7], [1.536, 2.658, 6.7], [3.071, 5.316, 6.7], [-4.6, 9.745, 5.5], [-3.066, 12.403, 5.5], [-1.532, 15.06, 5.5], [-3.066, 7.088, 5.5], [-1.532, 9.745, 5.5], [0.003, 12.403, 5.5], [-1.532, 4.43, 5.5], [0.003, 7.088, 5.5], [1.537, 9.745, 5.5], [0.003, 1.773, 5.5], [1.537, 4.43, 5.5], [3.071, 7.088, 5.5], [-6.135, 12.403, 5.5], [-4.6, 15.06, 5.5], [4.606, 4.43, 5.5], [-1.537, 19.304, 19.684], [-2.86, 15.356, 19.794], [1.672, 16.451, 19.998], [-4.654, 22.391, 19.99], [0.058, 23.253, 19.458], [-7.636, 25.545, 19.475], [-2.949, 26.537, 19.61], [-2.047, 21.798, 21.419], [-3.62, 17.825, 21.559], [1.161, 19.014, 21.496], [-5.089, 25.001, 21.484], [-6.538, 20.462, 21.447], [-0.378, 14.675, 21.498], [-3.416, 29.029, 21.469], [0.625, 21.583, 23.842], [-0.909, 17.407, 23.842], [-2.443, 13.231, 23.842], [-2.443, 24.621, 23.842], [-3.978, 20.444, 23.842], [-5.512, 27.658, 23.842], [-7.046, 23.482, 23.842], [-1.42, 19.812, 25.454], [-2.955, 15.636, 25.454], [1.648, 16.774, 25.454], [-4.489, 22.849, 25.454], [0.114, 23.988, 25.454], [-7.558, 25.886, 25.454], [-2.955, 27.025, 25.454], [-1.932, 22.216, 27.853], [-3.466, 18.04, 27.853], [1.137, 19.179, 27.853], [-5.0, 25.253, 27.853], [-6.535, 21.077, 27.853], [-0.398, 15.003, 27.853], [-3.466, 29.43, 27.853], [0.625, 21.583, 29.466], [-0.909, 17.407, 29.466], [-2.443, 13.231, 29.466], [-2.443, 24.621, 29.466], [-3.978, 20.444, 29.466], [-5.512, 27.658, 29.466], [-7.046, 23.482, 29.466]]}, "structure_relaxed_by_DFT": {"cell_angstrom": [[6.137, 5.315, 0.0], [-7.672, 13.288, 0.0], [0.0, 0.0, 34.966]], "elements": ["Al", "Al", "Al", "Al", "Al", "Al", "Al", "Al", "Al", "Al", "Al", "Al", "Al", "Al", "Al", "Ta", "Ta", "Ta", "Ta", "Ta", "Ta", "Ta", "Ta", "Ta", "Ta", "Ta", "Ta", "Ta", "Ta", "Ta", "C", "C", "C", "C", "C", "C", "C", "C", "C", "C", "C", "C", "C", "C", "C", "Ta", "Ta", "Ta", "Ta", "Ta", "Ta", "Ta", "Ta", "Ta", "Ta", "Ta", "Ta", "Ta", "Ta", "Ta", "Al", "Al", "Al", "Al", "Al", "Al", "Al", "Al", "Al", "Al", "Al", "Al", "Al", "Al", "Al", "Ta", "Ta", "Ta", "Ta", "Ta", "Ta", "Ta", "Ta", "Ta", "Ta", "Ta", "Ta", "Ta", "Ta", "Ta", "C", "C", "C", "C", "C", "C", "C", "C", "C", "C", "C", "C", "C", "C", "C", "Ta", "Ta", "Ta", "Ta", "Ta", "Ta", "Ta", "Ta", "Ta", "Ta", "Ta", "Ta", "Ta", "Ta", "Ta", "Bi", "Bi", "Bi", "Bi", "Bi", "Bi", "Bi", "Bi", "Bi", "Bi", "Bi", "Bi", "Bi", "Bi", "Bi", "Bi", "Bi", "Bi", "Bi", "Bi", "Bi", "Bi", "Bi", "Bi", "Bi", "Bi", "Bi", "Bi", "Bi", "Bi", "Bi", "Bi", "Bi", "Bi", "Bi", "Bi", "Bi", "Bi", "Bi", "Bi", "Bi", "Bi"], "positions_angstrom": [[0.038, 14.096, 17.133], [-4.595, 11.496, 17.15], [-3.017, 14.098, 17.167], [1.533, 11.512, 17.089], [-3.02, 8.784, 17.185], [-1.512, 11.519, 17.101], [3.075, 8.897, 17.118], [-1.494, 6.159, 17.13], [0.013, 8.937, 17.143], [4.573, 6.236, 17.137], [-0.017, 3.511, 17.076], [1.514, 6.271, 17.082], [-1.548, 16.819, 17.203], [-6.175, 14.276, 17.138], [3.093, 3.508, 17.142], [-4.591, 9.731, 14.968], [-3.069, 12.395, 14.95], [-1.53, 15.049, 14.961], [-3.064, 7.084, 14.934], [-1.53, 9.737, 14.936], [0.002, 12.392, 14.9], [-1.534, 4.431, 14.921], [-0.006, 7.094, 14.936], [1.542, 9.74, 14.921], [-0.0, 1.772, 14.917], [1.541, 4.435, 14.908], [3.075, 7.099, 14.931], [-6.136, 12.4, 14.98], [-4.594, 15.058, 14.963], [4.612, 4.433, 14.967], [0.006, 15.944, 13.711], [-4.606, 13.285, 13.702], [-3.063, 15.945, 13.704], [1.54, 13.29, 13.678], [-3.072, 10.628, 13.69], [-1.539, 13.288, 13.685], [3.069, 10.63, 13.667], [-1.536, 7.973, 13.674], [-0.001, 10.622, 13.666], [4.606, 7.975, 13.665], [0.003, 5.32, 13.674], [1.536, 7.971, 13.669], [6.143, 5.307, 13.693], [1.544, 2.654, 13.683], [3.081, 5.32, 13.684], [-0.002, 14.18, 12.428], [-4.609, 11.515, 12.438], [-3.071, 14.172, 12.436], [1.536, 11.517, 12.413], [-3.072, 8.863, 12.424], [-1.542, 11.516, 12.422], [3.071, 8.858, 12.411], [-1.531, 6.203, 12.417], [-0.0, 8.858, 12.415], [4.607, 6.196, 12.422], [0.006, 3.543, 12.414], [1.539, 6.203, 12.417], [-1.531, 16.83, 12.441], [-6.132, 14.169, 12.432], [3.078, 3.54, 12.43], [-4.603, 9.744, 10.207], [-3.069, 12.402, 10.207], [-1.534, 15.06, 10.207], [-3.069, 7.087, 10.207], [-1.534, 9.744, 10.207], [0.0, 12.402, 10.207], [-1.534, 4.429, 10.207], [0.0, 7.087, 10.207], [1.534, 9.744, 10.207], [0.0, 1.772, 10.207], [1.534, 4.429, 10.207], [3.069, 7.087, 10.207], [-6.137, 12.402, 10.207], [-4.603, 15.06, 10.207], [4.603, 4.429, 10.207], [0.002, 14.174, 7.965], [-4.601, 11.516, 7.965], [-3.067, 14.174, 7.965], [1.536, 11.516, 7.965], [-3.067, 8.859, 7.965], [-1.532, 11.516, 7.965], [3.07, 8.859, 7.965], [-1.532, 6.201, 7.965], [0.002, 8.859, 7.965], [4.605, 6.201, 7.965], [0.002, 3.544, 7.965], [1.536, 6.201, 7.965], [-1.532, 16.832, 7.965], [-6.136, 14.174, 7.965], [3.07, 3.544, 7.965], [-6.135, 10.631, 6.7], [-4.601, 13.288, 6.7], [-3.067, 15.946, 6.7], [-4.601, 7.973, 6.7], [-3.067, 10.631, 6.7], [-1.532, 13.288, 6.7], [-3.067, 5.316, 6.7], [-1.532, 7.973, 6.7], [0.002, 10.631, 6.7], [-1.532, 2.658, 6.7], [0.002, 5.316, 6.7], [1.536, 7.973, 6.7], [-7.67, 13.288, 6.7], [1.536, 2.658, 6.7], [3.071, 5.316, 6.7], [-4.6, 9.745, 5.5], [-3.066, 12.403, 5.5], [-1.532, 15.06, 5.5], [-3.066, 7.088, 5.5], [-1.532, 9.745, 5.5], [0.003, 12.403, 5.5], [-1.532, 4.43, 5.5], [0.003, 7.088, 5.5], [1.537, 9.745, 5.5], [0.003, 1.773, 5.5], [1.537, 4.43, 5.5], [3.071, 7.088, 5.5], [-6.135, 12.403, 5.5], [-4.6, 15.06, 5.5], [4.606, 4.43, 5.5], [-1.624, 19.196, 19.63], [-2.957, 15.469, 19.636], [1.65, 16.474, 19.966], [-4.66, 22.418, 19.959], [-0.084, 23.126, 19.23], [-7.622, 25.582, 19.414], [-2.958, 26.543, 19.528], [-2.066, 21.722, 21.316], [-3.883, 18.035, 21.481], [1.098, 19.071, 21.354], [-5.079, 25.04, 21.413], [-6.356, 20.342, 21.408], [-0.518, 14.792, 21.35], [-3.46, 29.015, 21.389], [0.603, 21.59, 23.693], [-0.931, 17.414, 23.693], [-2.466, 13.238, 23.693], [-2.466, 24.628, 23.693], [-4.0, 20.452, 23.693], [-5.534, 27.665, 23.693], [-7.069, 23.489, 23.693], [-1.443, 19.819, 25.306], [-2.977, 15.643, 25.306], [1.626, 16.782, 25.306], [-4.512, 22.856, 25.306], [0.092, 23.995, 25.306], [-7.58, 25.893, 25.306], [-2.977, 27.032, 25.306], [-1.954, 22.223, 27.704], [-3.489, 18.047, 27.704], [1.114, 19.186, 27.704], [-5.023, 25.26, 27.704], [-6.557, 21.084, 27.704], [-0.42, 15.01, 27.704], [-3.489, 29.437, 27.704], [0.603, 21.59, 29.317], [-0.931, 17.414, 29.317], [-2.466, 13.238, 29.317], [-2.466, 24.628, 29.317], [-4.0, 20.452, 29.317], [-5.534, 27.665, 29.317], [-7.069, 23.489, 29.317]]}, "work_of_adhesion_is_capped": "The calculated work to part is larger than the metal's own work of cohesion, so the work of adhesion is the latter. The work to part is the interface's, and a margin of under about 0.1 J/m² doesn't settle which would break first.", "run_times": ["search of a film's placings with PET-MAD (162 atoms): 138 s on 16 vCPUs (AMD EPYC).", "r²SCAN+rVV10 relaxation of a slab, 5 runs (42 to 162 atoms): 41 to 806 s each on 16 vCPUs (AMD EPYC, Intel Xeon)."]}